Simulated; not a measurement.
{"property": "adsorption energy", "adsorbate": "PH3", "adsorbate_name": "phosphine", "adsorbate_formula": "H3P", "surface": "bare Cu(100)", "series": ["Adsorption of the hydrides of Si, P, S and Cl on bare Cu(100), changing the element", "Adsorption of the hydrides of group 15 on bare Cu(100), changing the element", "Adsorption of PH3 on bare Cu, changing the face"], "definition": "The energy of the slab with one adsorbate, less those of the relaxed clean slab and the free adsorbate, so that a negative one means binding. It has no zero-point, thermal or spin–orbit term.", "method": "Plane-wave PAW DFT, with a dipole correction and Gaussian smearing of 0.2 eV, extrapolated to none. r²SCAN+rVV10 relaxed the slabs at a cutoff of 570 eV with a shifted 2×2 mesh, and their energies are single points with a shifted 4×4 mesh. rev-vdW-DF2, vdW-DF2 and RPBE each relaxed the lowest structure and its references again, with no search of its own (so a looser form may be lower in it) and with the slab scaled to its own lattice, at 510 eV (570 for vdW-DF2). The free adsorbate is in a box, at Γ with 0.01 eV of smearing. The DFT code's cutoffs are the middle of a smooth edge, and its single points have its search for lower electronic states. The slab's runs have no spin.", "slab": "The slab was cut from the bulk crystal, with 4 atomic layers. The lowest 2 are held at the bulk's places. Its cell has 64 Cu, and one adsorbate on one side, which is 0.99 per nm².", "search": "The learned potential PET-MAD with D3 and another learned potential proposed poses from 208 starts and 48 further moves. DFT took a few steps in 9 trials, and went on to relax 4. The search was for the whole molecule, and didn't look for its reactions, whose products may lie much lower. Starts were put in contact, so a barrier may lie between the gas and a structure here.", "known_errors": "Against 16 measured energies of NH₃ and small organic molecules on Cu, Ag, Au and Pt, r²SCAN+rVV10 failed our check. It missed them by 0.22 eV on average (31% of their mean), always binding too strongly, and changes between like cases by 0.22 eV (42%). The other methods' errors in the energies were 11% in rev-vdW-DF2, 34% in vdW-DF2 and 55% in RPBE (4 cases). None of those adsorbates had P. Against the RPA on its own structures, on Cu, Ru, Mo and TiN, r²SCAN+rVV10 bound molecules more strongly by 0.42 eV on average (44%, in 38 cases), and atoms and radicals by 0.45 eV (12%, in 17). rev-vdW-DF2 did so by 21% and 13%. In 70 random cases, two searches that were at least as thorough as this one differed by over 0.05 eV in five (by up to 1.2 eV, or about 50%), and in a sixth only one of them found a minimum with the molecule whole. So a lower structure is missed in a few per cent or more. In 25 cases, 1.3 to 2 times the area moved the energy by 0.02 eV on average (1%), and 0.19 at most. On ten metallic faces two more held layers moved CO's and O's energies by 0.06 eV on average (2%), and by 0.13 at most.", "adsorption_energy_eV": {"r²SCAN+rVV10": -1.05, "rev-vdW-DF2": -0.85, "vdW-DF2": -0.53, "RPBE": -0.4}, "agreement": "The 4 functionals agree on the sign. They span 0.65 eV, or 62% of r²SCAN+rVV10's value.", "log10_of_the_desorption_rate_per_s": {"about": "Only an estimate, which takes the binding energy for the barrier. Its prefactor of 1e15 per second is assumed, and could be off by two or three powers of ten. Each 0.1 eV of error in the energy is about another, and r²SCAN+rVV10 mostly binds too strongly, so the true rate is probably higher, and may lie outside the range. A reaction may come first.", "150 °C": {"r²SCAN+rVV10": 2, "range_over_the_functionals": [2, 10]}, "300 °C": {"r²SCAN+rVV10": 6, "range_over_the_functionals": [6, 11]}}, "in_r²SCAN+rVV10": {"geometry": {"about": "A bond here is a distance within 0.4 Å of the sum of two covalent radii, or 0.3 Å with H.", "binding": "Its P is bonded to 1 Cu of the surface.", "bonds_to_the_surface": {"adsorbate P (which had bonds to 3 H) to surface Cu": {"ang": [2.22], "bond_index_ICOBI": [0.32]}}, "height_of_its_lowest_P_over_the_outermost_Cu_ang": 2.34, "its_most_changed_bonds_free_and_adsorbed_ang": {"P–H": [[1.419, 1.414], [1.419, 1.414], [1.419, 1.414]]}, "angles_free_and_adsorbed_deg": {"at its bonded P": [[92.8, 92.8, 92.8], [97.4, 97.5, 97.5]]}, "largest_move_in_the_slab_but_for_H_ang": {"Cu": 0.12}, "shortest_distance_to_its_periodic_images_ang": 7.95}, "parts_of_the_energy_eV": {"straining_the_slab": 0.03, "straining_the_adsorbate": 0.04, "joining_the_two_in_those_shapes": -1.12}, "rVV10's_term_within_the_whole_eV": -0.21, "bader_charges_e": {"net_on_the_adsorbate's_atoms": 0.11, "at_its_closest_bonds_before_and_after": {"adsorbate P (which had bonds to 3 H)": [1.52, 1.63], "surface Cu": [-0.02, 0.05]}}, "dipole_of_the_free_adsorbate_debye": 0.64, "work_function_clean_and_covered_eV": [4.66, 3.99], "d_band_centre_of_the_clean_site_from_the_fermi_level_eV": {"Cu": -2.5}, "vibrations": {"about": "Harmonic and unscaled. The slab is fixed but for atoms bonded to the adsorbate (unless 6.5 or more times as heavy as their partner), so some modes are partly the slab's. The zero-point change is with all of it fixed. The adsorbed list has only modes with over 12% of their kinetic energy on the adsorbate. Modes against the surface are rough, and those under 100 cm⁻¹ aren't listed.", "free_per_cm": [2404, 2403, 2392, 1132, 1132, 1000], "adsorbed_per_cm": [2406, 2406, 2397, 1098, 1098, 981, 397, 396, 286, 116], "change_of_zero_point_energy_on_adsorption_eV": 0.06}, "other_relaxed_structures": [{"binding": "Its H is near enough to the surface's Cu for a long or partial bond.", "closest_bonds": ["adsorbate H (which had bonds to 1 P) to surface Cu, 2.05 Å"], "energy_from_the_same_zero_eV": -0.4}], "structure": {"about": "In Å, from the slab's nearest atom, with z along the outward normal.", "cell_ang": [[10.07, 0.0, 0.0], [0.0, 10.07, 0.0], [0.0, 0.0, 22.0]], "adsorbate": ["P 0.00 -0.03 2.22", "H -1.11 0.49 2.93", "H 0.10 -1.27 2.90", "H 1.01 0.65 2.93"], "nearest_atoms_of_the_slab": ["Cu 0.00 0.00 0.00", "Cu 0.00 -2.54 -0.12", "Cu -2.54 0.00 -0.12", "Cu 2.54 0.00 -0.12", "Cu 0.00 2.54 -0.12", "Cu 2.52 2.52 -0.13", "Cu -2.52 2.52 -0.13", "Cu 2.52 -2.52 -0.13", "Cu -2.52 -2.52 -0.13", "Cu 1.25 -1.25 -1.85"]}}, "as_the_other_functionals_relaxed_it": {"rev-vdW-DF2": {"lattice_longer_by_percent": 1.3, "bond_from_its_P_to_Cu_ang": 2.25}, "vdW-DF2": {"lattice_longer_by_percent": 5.4, "bond_from_its_P_to_Cu_ang": 2.35}, "RPBE": {"lattice_longer_by_percent": 3.2, "bond_from_its_P_to_Cu_ang": 2.29}}, "orbital_levels_from_the_vacuum_eV": {"about": "An empty level within 1.2 eV of the vacuum is left out.", "r²SCAN+rVV10": {"free_adsorbate": {"highest_filled": -6.95}}}, "runs_below": "They are those on the slab with its adsorbate, and any that ran out of memory. The references' had like inputs, and are left out with their warnings. The first steps were stopped after six on purpose, which the DFT code can call a failure.", "run_times": ["relaxations with a learned potential, and not DFT (68 atoms): 13 s on one shared H100.", "search for poses with the learned potential PET-MAD-S 1.6.0 and D3 (68 atoms): 475 s on 16 vCPUs (AMD EPYC).", "r²SCAN+rVV10 first steps from several poses in the DFT code, 3 runs (68 atoms): 164 to 1,110 s each on 8 vCPUs (AMD EPYC, Intel Xeon).", "r²SCAN+rVV10 relaxation, 3 runs (68 atoms): 77 to 230 s each on 8 vCPUs (AMD EPYC).", "r²SCAN+rVV10 forces at displaced structures, for vibrations, in the DFT code (68 atoms): 1,396 s on 8 vCPUs (AMD EPYC).", "r²SCAN+rVV10 single point, 2 runs (68 atoms): 125 to 300 s each on 16 vCPUs (AMD EPYC).", "rev-vdW-DF2 relaxation (68 atoms): 176 s on 8 vCPUs (AMD EPYC).", "rev-vdW-DF2 single point (68 atoms): 118 s on 16 vCPUs (Intel Xeon).", "vdW-DF2 relaxation (68 atoms): 153 s on 8 vCPUs (AMD EPYC).", "vdW-DF2 single point (68 atoms): 154 s on 16 vCPUs (Intel Xeon).", "RPBE relaxation (68 atoms): 121 s on 8 vCPUs (AMD EPYC).", "RPBE single point (68 atoms): 122 s on 16 vCPUs (Intel Xeon)."]}